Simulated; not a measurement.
{"formula": "TiSiO4", "space_group": "F-43m", "property": "Seebeck coefficient against doping and temperature", "of": {"carriers": "electrons"}, "method": {"name": "Boltzmann equation at a constant relaxation time, on HSE06's bands with spin–orbit coupling, as our own script fitted them to its levels and r²SCAN's", "program": "The DFT code and BoltzTraP2 26.3.1", "known_error": "In our only tests with gaps over 1 eV in r²SCAN, on three oxides and TiCoSb, whose gaps reach 2.2 eV, it fell short of all 14 measured coefficients, typically by a third."}, "notes": ["BoltzTraP2 interpolated the bands from 72 k-points that symmetry leaves distinct, and misses further points near the edges by about 2 meV.", "Each mass is that of one parabolic band with as many electrons and the same conductivity or Seebeck coefficient.", "While one sign of carrier conducts, the coefficient depends on how the relaxation time changes with energy, and not on its length. The second set of values has scattering in proportion to the density of states, which in doped crystals missed measurements by more, nearly always falling short, and sometimes had the wrong sign.", "Doping only moves the Fermi level in the static crystal's bands, which is crude at 10²¹ per cm³. Phonon drag and polarons are left out, and whether the crystal can be so doped or so heated isn't calculated.", "The remaining notes are on the crystal's structure and ground state.", "In a wide-gap oxide of Ti, V, Nb, Ta, Mo or W, the gap in r²SCAN is typically 0 to 15% below the measured edge of absorption, by our tests."], "caution": "Some of these results are doubtful; see the notes after them.", "structure": {"cell": {"a": 7.89}, "sites": [["Ti", "4a", 0, 0, 0], ["Si", "4c", 0.25, 0.25, 0.25], ["O", "16e", 0.1316, 0.1316, 0.1316]], "relaxed_in": "r²SCAN", "starting_structure": "a calculated one from the Alexandria database"}, "values": {"net_doping_per_cm3": [1e+18, 1e+19, 1e+20, 1e+21], "seebeck_coefficient_microvolt_per_K": {"300 K": [-743, -545, -348, -161], "600 K": [-816, -617, -419, -223], "900 K": [-846, -648, -449, -251]}, "seebeck_coefficient_with_scattering_by_density_of_states_microvolt_per_K": {"300 K": [-694, -496, -299, -118], "600 K": [-783, -584, -387, -196], "900 K": [-829, -631, -433, -238]}, "conductivity_over_relaxation_time_1e18_per_ohm_m_s": {"300 K": [0.0074, 0.074, 0.74, 6.9], "600 K": [0.006, 0.06, 0.6, 5.8], "900 K": [0.0051, 0.051, 0.51, 4.9]}, "fermi_level_above_the_conduction_band_bottom_eV": {"300 K": [-0.16, -0.1, -0.04, 0.03], "600 K": [-0.38, -0.26, -0.14, -0.01], "900 K": [-0.62, -0.44, -0.26, -0.07]}, "conductivity_mass_in_electron_masses": {"300 K": [3.8, 3.8, 3.8, 4.1], "600 K": [4.7, 4.7, 4.7, 4.9], "900 K": [5.5, 5.5, 5.6, 5.8]}, "seebeck_mass_in_electron_masses": {"300 K": [6.9, 6.9, 6.9, 6.8], "600 K": [6.1, 6.1, 6.0, 5.9], "900 K": [5.1, 5.1, 5.1, 4.9]}, "highest_power_factor_over_relaxation_time_1e10_W_per_m_K2_s": {"300 K": 18, "600 K": 29, "900 K": 31}, "doping_at_that_power_factor_per_cm3": {"300 K": 1e+21, "600 K": 1e+21, "900 K": 1e+21}, "seebeck_coefficient_at_that_power_factor_microvolt_per_K": {"300 K": -161, "600 K": -223, "900 K": -251}, "gap_of_these_bands_eV": 5.85}, "ground_state": {"method": "r²SCAN", "program": "dft", "energy_above_hull_meV_per_atom": 85, "magnetic_order": "none"}, "notes_on_the_results": {"notes": ["The bands are r²SCAN's, corrected by a fit to HSE06's own levels at 56 k-points. Near the edges the fit misses a point that is left out of it by about 2 meV, on average.", "The bands have a gap of 5.85 eV, against a gap of 4.59 eV in r²SCAN with spin–orbit coupling.", "Within 0.3 eV of their bottom, the conduction bands have minima at X (3 valleys) and at Γ (one valley, 0.24 eV higher). Valleys with a barrier of under 15 meV between them count as one.", "The highest power factor is sought among the dopings of 10¹⁷ to 10²¹ per cm³ that give the coefficient the carriers' own sign, and leave the Fermi level within 0.5 eV of the gap. At 300, 600 and 900 K it is still rising at one of those limits."]}, "run_times": {"this_property": ["r²SCAN+SOC single point with band energies, 4 runs (6 atoms, 4×4×4 k-mesh): from 9 s (bands at 6 k-points) to 13 s (bands at 20 k-points) on 4 vCPUs (AMD EPYC), summing to 41 s.", "r²SCAN+SOC single point with band energies (6 atoms, 4×4×4 k-mesh, bands at 82 k-points): 10 s on 16 vCPUs (AMD EPYC).", "Gaussian-process model of a hybrid's correction to the bands, 3 runs: 2 s each on 4 vCPUs (AMD EPYC), summing to 6 s.", "HSE06+SOC single point with band energies, 2 runs (6 atoms, 4×4×4 k-mesh, light settings): 57 s (bands at 20 k-points) and 60 s (bands at 28 k-points) on 16 vCPUs (AMD EPYC).", "BoltzTraP2, band interpolation and Boltzmann transport (6 atoms, 12 bands, 72 irreducible k-points): 11 s on 4 vCPUs (AMD EPYC).", "BoltzTraP2, band interpolation and search for valleys (6 atoms, 12 bands, 72 irreducible k-points): 4 s on 4 vCPUs (AMD EPYC).", "Together these used 38 vCPU-minutes."]}}